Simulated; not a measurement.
{"material": "amorphous Zr₀.₆Al₀.₄O₁.₁N₀.₄₇ on 4H-SiC", "family": "amorphous insulators on GaN and silicon carbide", "design": {"channel": "4H-SiC", "host": "Zr", "guest": "Al", "share": 0.4, "nitrogen": 0.3}, "what": "one periodic stack of amorphous Zr₀.₆Al₀.₄O₁.₁N₀.₄₇ and 4H-SiC(0001), with two interfaces", "formula": "Al16Zr24C120H24N22O51Si120", "method": "Quenched from the melt with the learned potential PET-MAD, and partly relaxed in r²SCAN with the channel's inner planes held. The barriers use this stack's line-up, HSE06 edges for the channel, and dielectric-dependent PBE0 edges for the vibrating glass. The channel is two mirrored halves, whose backs are capped with hydrogen and face each other across a gap.", "check_against_measurements": {"summary": "Barriers for holes were compared with 18 photoemission values from three groups, mostly of simple oxides on GaN. A change of insulator within one group's values was 0.63 eV off, against 1.03 eV for predicting no change, but among the metal oxides alone it was hardly better than predicting no change. Barriers for electrons failed the same check (1.6 eV off, no better than no change), and oxynitrides, the interface's own dipole and the other properties are unchecked.", "properties": {"barrier for holes": {"bar": "missed, with an error in a change of 0.63 eV, where 0.5 was allowed and predicting no change gives 1.03", "least_change_taken_as_resolved": "0.65 eV"}}, "failed": {"barrier for electrons": "an error in a change of 1.63 eV, against a bar of 0.50 and 1.60 for predicting no change"}}, "known_limit": "Against 12 measured cases on GaN and SiC, ten of this method's conduction edges were within about 0.8 eV, as often high as low. MgO's was about 3 eV too low, and that of an oxide of Al and Ti 1.5 eV too high. So a change in the barrier for electrons between insulators was no better than predicting none.", "caveats": ["By our own rule, a cell is partly crystallised if its cations' strongest Bragg peak is over half a perfect crystal's. Glassy ones have 0.15 to 0.4 of it, and some lie between.", "The hybrid's gaps of these glasses can miss those of real films by about 2 eV either way. Silica's is 9.9 eV against a measured 8.9 (Afanas'ev and Stesmans, 2000), and MgO's barriers on GaN are 2.3 eV for holes and 0.1 for electrons, against a measured 1.2 and 2.8 (Supardan and colleagues, 2019)."], "quench_ps": 14.1, "partly_crystallised": false, "strongest_bragg_peak_of_the_cations": 0.308, "barriers_ev": {"electrons": -0.212, "holes": 1.145}, "r2scan_gap_at_one_k_point_ev": 2.629, "largest_force_left_ev_angstrom": 0.116, "structure_from_learned_potential": {"lattice_angstrom": [[9.228, 5.328, 0.0], [-9.228, 5.328, 0.0], [0.0, 0.0, 43.494]], "sites_fractional": [["Si", 0.0038, 0.5065, 0.6285], ["Si", 0.1679, 0.8384, 0.6298], ["Si", 0.9997, 0.0023, 0.6302], ["Si", 0.1665, 0.3374, 0.6308], ["Si", 0.3357, 0.6736, 0.6314], ["Si", 0.3349, 0.1739, 0.6313], ["Si", 0.5004, 0.5032, 0.6316], ["Si", 0.6681, 0.8357, 0.6296], ["Si", 0.5035, 0.0075, 0.6292], ["Si", 0.6662, 0.3358, 0.6322], ["Si", 0.8334, 0.6654, 0.6305], ["Si", 0.8315, 0.1686, 0.6294], ["C", 0.17, 0.6722, 0.6154], ["C", 0.3348, 0.0063, 0.6165], ["C", 0.1674, 0.1704, 0.6162], ["C", 0.3339, 0.5047, 0.6167], ["C", 0.5007, 0.8377, 0.6155], ["C", 0.5012, 0.3371, 0.6163], ["C", 0.6681, 0.6679, 0.6158], ["C", 0.8343, 0.0033, 0.6156], ["C", 0.668, 0.172, 0.6153], ["C", 0.8337, 0.5007, 0.616], ["C", 0.9988, 0.8345, 0.6162], ["C", 0.0002, 0.3361, 0.6156], ["Si", 0.1676, 0.6676, 0.5721], ["Si", 0.3336, 0.0014, 0.5725], ["Si", 0.1671, 0.1676, 0.5726], ["Si", 0.3336, 0.5009, 0.5728], ["Si", 0.4997, 0.8336, 0.5723], ["Si", 0.5002, 0.334, 0.5728], ["Si", 0.6668, 0.6664, 0.5725], ["Si", 0.8335, 0.0006, 0.5722], ["Si", 0.6668, 0.1678, 0.5721], ["Si", 0.8327, 0.4997, 0.5724], ["Si", 0.9993, 0.8332, 0.5724], ["Si", 0.0001, 0.3336, 0.5721], ["C", 0.1667, 0.5, 0.5578], ["C", 0.3333, 0.8333, 0.5578], ["C", 0.1667, 1.0, 0.5578], ["C", 0.3333, 0.3333, 0.5578], ["C", 0.5, 0.6667, 0.5578], ["C", 0.5, 0.1667, 0.5578], ["C", 0.6667, 0.5, 0.5578], ["C", 0.8333, 0.8333, 0.5578], ["C", 0.6667, 1.0, 0.5578], ["C", 0.8333, 0.3333, 0.5578], ["C", 0.0, 0.6667, 0.5578], ["C", 0.0, 0.1667, 0.5578], ["Si", 0.1667, 0.5, 0.5143], ["Si", 0.3333, 0.8333, 0.5143], ["Si", 0.1667, 1.0, 0.5143], ["Si", 0.3333, 0.3333, 0.5143], ["Si", 0.5, 0.6667, 0.5143], ["Si", 0.5, 0.1667, 0.5143], ["Si", 0.6667, 0.5, 0.5143], ["Si", 0.8333, 0.8333, 0.5143], ["Si", 0.6667, 1.0, 0.5143], ["Si", 0.8333, 0.3333, 0.5143], ["Si", 0.0, 0.6667, 0.5143], ["Si", 0.0, 0.1667, 0.5143], ["C", 0.1667, 0.6667, 0.4998], ["C", 0.3333, 0.0, 0.4998], ["C", 0.1667, 0.1667, 0.4998], ["C", 0.3333, 0.5, 0.4998], ["C", 0.5, 0.8333, 0.4998], ["C", 0.5, 0.3333, 0.4998], ["C", 0.6667, 0.6667, 0.4998], ["C", 0.8333, 0.0, 0.4998], ["C", 0.6667, 0.1667, 0.4998], ["C", 0.8333, 0.5, 0.4998], ["C", 0.0, 0.8333, 0.4998], ["C", 0.0, 0.3333, 0.4998], ["Si", 0.1667, 0.6667, 0.4564], ["Si", 0.3333, 0.0, 0.4564], ["Si", 0.1667, 0.1667, 0.4564], ["Si", 0.3333, 0.5, 0.4564], ["Si", 0.5, 0.8333, 0.4564], ["Si", 0.5, 0.3333, 0.4564], ["Si", 0.6667, 0.6667, 0.4564], ["Si", 0.8333, 0.0, 0.4564], ["Si", 0.6667, 0.1667, 0.4564], ["Si", 0.8333, 0.5, 0.4564], ["Si", 0.0, 0.8333, 0.4564], ["Si", 0.0, 0.3333, 0.4564], ["C", 1.0, 0.5, 0.4421], ["C", 0.1667, 0.8333, 0.4421], ["C", 0.0, 0.0, 0.4421], ["C", 0.1667, 0.3333, 0.4421], ["C", 0.3333, 0.6667, 0.4421], ["C", 0.3333, 0.1667, 0.4421], ["C", 0.5, 0.5, 0.4421], ["C", 0.6667, 0.8333, 0.4421], ["C", 0.5, 1.0, 0.4421], ["C", 0.6667, 0.3333, 0.4421], ["C", 0.8333, 0.6667, 0.4421], ["C", 0.8333, 0.1667, 0.4421], ["Si", 1.0, 0.5, 0.3985], ["Si", 0.1667, 0.8333, 0.3985], ["Si", 0.0, 0.0, 0.3985], ["Si", 0.1667, 0.3333, 0.3985], ["Si", 0.3333, 0.6667, 0.3985], ["Si", 0.3333, 0.1667, 0.3985], ["Si", 0.5, 0.5, 0.3985], ["Si", 0.6667, 0.8333, 0.3985], ["Si", 0.5, 1.0, 0.3985], ["Si", 0.6667, 0.3333, 0.3985], ["Si", 0.8333, 0.6667, 0.3985], ["Si", 0.8333, 0.1667, 0.3985], ["C", 0.1667, 0.6667, 0.384], ["C", 0.3333, 0.0, 0.384], ["C", 0.1667, 0.1667, 0.384], ["C", 0.3333, 0.5, 0.384], ["C", 0.5, 0.8333, 0.384], ["C", 0.5, 0.3333, 0.384], ["C", 0.6667, 0.6667, 0.384], ["C", 0.8333, 0.0, 0.384], ["C", 0.6667, 0.1667, 0.384], ["C", 0.8333, 0.5, 0.384], ["C", 0.0, 0.8333, 0.384], ["C", 0.0, 0.3333, 0.384], ["H", 0.1667, 0.6667, 0.3594], ["H", 0.3333, 0.0, 0.3594], ["H", 0.1667, 0.1667, 0.3594], ["H", 0.3333, 0.5, 0.3594], ["H", 0.5, 0.8333, 0.3594], ["H", 0.5, 0.3333, 0.3594], ["H", 0.6667, 0.6667, 0.3594], ["H", 0.8333, 0.0, 0.3594], ["H", 0.6667, 0.1667, 0.3594], ["H", 0.8333, 0.5, 0.3594], ["H", 0.0, 0.8333, 0.3594], ["H", 0.0, 0.3333, 0.3594], ["Si", 0.0057, 0.505, 0.9973], ["Si", 0.1685, 0.836, 0.0005], ["Si", 0.0002, 0.0023, 1.0], ["Si", 0.1628, 0.3337, 0.9981], ["Si", 0.3398, 0.6668, 0.0001], ["Si", 0.3354, 0.174, 0.0016], ["Si", 0.5023, 0.5052, 0.0015], ["Si", 0.672, 0.8354, 0.0004], ["Si", 0.5015, 0.9966, 0.0024], ["Si", 0.665, 0.33, 0.9984], ["Si", 0.8369, 0.6705, 0.9995], ["Si", 0.8316, 0.1685, 0.0], ["C", 0.1722, 0.6699, 0.0136], ["C", 0.3352, 0.0041, 0.0143], ["C", 0.1655, 0.169, 0.014], ["C", 0.3314, 0.4973, 0.0143], ["C", 0.5036, 0.8308, 0.0154], ["C", 0.5031, 0.3381, 0.0148], ["C", 0.6701, 0.669, 0.0148], ["C", 0.8349, 0.0029, 0.0143], ["C", 0.6669, 0.1673, 0.015], ["C", 0.8349, 0.5007, 0.0122], ["C", 0.0015, 0.8363, 0.0147], ["C", 0.9996, 0.3357, 0.0134], ["Si", 0.1675, 0.6669, 0.0574], ["Si", 0.3334, 0.0007, 0.058], ["Si", 0.1661, 0.1673, 0.0578], ["Si", 0.3322, 0.499, 0.0578], ["Si", 0.5006, 0.8324, 0.0584], ["Si", 0.5009, 0.3343, 0.0581], ["Si", 0.6674, 0.667, 0.0581], ["Si", 0.8335, 0.0005, 0.0579], ["Si", 0.6672, 0.1674, 0.0581], ["Si", 0.8337, 0.5, 0.0568], ["Si", 0.0001, 0.8337, 0.058], ["Si", 0.0, 0.3341, 0.0573], ["C", 0.1667, 0.5, 0.0722], ["C", 0.3333, 0.8333, 0.0722], ["C", 0.1667, 1.0, 0.0722], ["C", 0.3333, 0.3333, 0.0722], ["C", 0.5, 0.6667, 0.0722], ["C", 0.5, 0.1667, 0.0722], ["C", 0.6667, 0.5, 0.0722], ["C", 0.8333, 0.8333, 0.0722], ["C", 0.6667, 1.0, 0.0722], ["C", 0.8333, 0.3333, 0.0722], ["C", 0.0, 0.6667, 0.0722], ["C", 0.0, 0.1667, 0.0722], ["Si", 0.1667, 0.5, 0.1158], ["Si", 0.3333, 0.8333, 0.1158], ["Si", 0.1667, 1.0, 0.1158], ["Si", 0.3333, 0.3333, 0.1158], ["Si", 0.5, 0.6667, 0.1158], ["Si", 0.5, 0.1667, 0.1158], ["Si", 0.6667, 0.5, 0.1158], ["Si", 0.8333, 0.8333, 0.1158], ["Si", 0.6667, 1.0, 0.1158], ["Si", 0.8333, 0.3333, 0.1158], ["Si", 0.0, 0.6667, 0.1158], ["Si", 0.0, 0.1667, 0.1158], ["C", 0.1667, 0.6667, 0.1303], ["C", 0.3333, 0.0, 0.1303], ["C", 0.1667, 0.1667, 0.1303], ["C", 0.3333, 0.5, 0.1303], ["C", 0.5, 0.8333, 0.1303], ["C", 0.5, 0.3333, 0.1303], ["C", 0.6667, 0.6667, 0.1303], ["C", 0.8333, 0.0, 0.1303], ["C", 0.6667, 0.1667, 0.1303], ["C", 0.8333, 0.5, 0.1303], ["C", 0.0, 0.8333, 0.1303], ["C", 0.0, 0.3333, 0.1303], ["Si", 0.1667, 0.6667, 0.1737], ["Si", 0.3333, 0.0, 0.1737], ["Si", 0.1667, 0.1667, 0.1737], ["Si", 0.3333, 0.5, 0.1737], ["Si", 0.5, 0.8333, 0.1737], ["Si", 0.5, 0.3333, 0.1737], ["Si", 0.6667, 0.6667, 0.1737], ["Si", 0.8333, 0.0, 0.1737], ["Si", 0.6667, 0.1667, 0.1737], ["Si", 0.8333, 0.5, 0.1737], ["Si", 0.0, 0.8333, 0.1737], ["Si", 0.0, 0.3333, 0.1737], ["C", 1.0, 0.5, 0.188], ["C", 0.1667, 0.8333, 0.188], ["C", 0.0, 0.0, 0.188], ["C", 0.1667, 0.3333, 0.188], ["C", 0.3333, 0.6667, 0.188], ["C", 0.3333, 0.1667, 0.188], ["C", 0.5, 0.5, 0.188], ["C", 0.6667, 0.8333, 0.188], ["C", 0.5, 1.0, 0.188], ["C", 0.6667, 0.3333, 0.188], ["C", 0.8333, 0.6667, 0.188], ["C", 0.8333, 0.1667, 0.188], ["Si", 1.0, 0.5, 0.2316], ["Si", 0.1667, 0.8333, 0.2316], ["Si", 0.0, 0.0, 0.2316], ["Si", 0.1667, 0.3333, 0.2316], ["Si", 0.3333, 0.6667, 0.2316], ["Si", 0.3333, 0.1667, 0.2316], ["Si", 0.5, 0.5, 0.2316], ["Si", 0.6667, 0.8333, 0.2316], ["Si", 0.5, 1.0, 0.2316], ["Si", 0.6667, 0.3333, 0.2316], ["Si", 0.8333, 0.6667, 0.2316], ["Si", 0.8333, 0.1667, 0.2316], ["C", 0.1667, 0.6667, 0.2461], ["C", 0.3333, 0.0, 0.2461], ["C", 0.1667, 0.1667, 0.2461], ["C", 0.3333, 0.5, 0.2461], ["C", 0.5, 0.8333, 0.2461], ["C", 0.5, 0.3333, 0.2461], ["C", 0.6667, 0.6667, 0.2461], ["C", 0.8333, 0.0, 0.2461], ["C", 0.6667, 0.1667, 0.2461], ["C", 0.8333, 0.5, 0.2461], ["C", 0.0, 0.8333, 0.2461], ["C", 0.0, 0.3333, 0.2461], ["H", 0.1667, 0.6667, 0.2707], ["H", 0.3333, 0.0, 0.2707], ["H", 0.1667, 0.1667, 0.2707], ["H", 0.3333, 0.5, 0.2707], ["H", 0.5, 0.8333, 0.2707], ["H", 0.5, 0.3333, 0.2707], ["H", 0.6667, 0.6667, 0.2707], ["H", 0.8333, 0.0, 0.2707], ["H", 0.6667, 0.1667, 0.2707], ["H", 0.8333, 0.5, 0.2707], ["H", 0.0, 0.8333, 0.2707], ["H", 0.0, 0.3333, 0.2707], ["N", 0.0333, 0.5271, 0.9584], ["Zr", 0.6703, 0.1788, 0.7037], ["Zr", 0.982, 0.8335, 0.7467], ["O", 0.1462, 0.3311, 0.9598], ["Zr", 0.3988, 0.4797, 0.8198], ["O", 0.3526, 0.336, 0.7217], ["Al", 0.8394, 0.8326, 0.9352], ["N", 0.7353, 0.1139, 0.8204], ["O", 0.9454, 0.7661, 0.7925], ["O", 0.6791, 0.6782, 0.9142], ["N", 0.0134, 0.8538, 0.9116], ["O", 0.6079, 0.8708, 0.7789], ["O", 0.8637, 0.9825, 0.9095], ["Al", 0.5201, 0.8591, 0.6831], ["Zr", 0.1975, 0.0128, 0.9339], ["O", 0.3355, 0.3023, 0.8507], ["N", 0.6607, 0.3347, 0.6721], ["N", 0.3802, 0.0334, 0.9133], ["Al", 0.4454, 0.6689, 0.8778], ["N", 0.3922, 0.7668, 0.8495], ["O", 0.2118, 0.4758, 0.8424], ["Zr", 0.0103, 0.3812, 0.7511], ["N", 0.1601, 0.023, 0.7338], ["Al", 0.5384, 0.6894, 0.9386], ["N", 0.2262, 0.0328, 0.7925], ["N", 0.8736, 0.3694, 0.7138], ["O", 0.9777, 0.6734, 0.7206], ["O", 0.8262, 0.6459, 0.6689], ["O", 0.8209, 0.5111, 0.9032], ["Zr", 0.6725, 0.525, 0.8806], ["O", 0.8209, 0.8454, 0.7274], ["O", 0.1022, 0.6723, 0.8195], ["Al", 0.0476, 0.3424, 0.8598], ["O", 0.8588, 0.4154, 0.7897], ["N", 0.0035, 0.157, 0.8524], ["O", 0.3076, 0.851, 0.729], ["O", 0.1678, 0.8349, 0.667], ["Zr", 0.7016, 0.2167, 0.8599], ["O", 0.0514, 0.357, 0.9016], ["Al", 0.4976, 0.3319, 0.6929], ["O", 0.3356, 0.1893, 0.6698], ["N", 0.5056, 0.6401, 0.73], ["Al", 0.7193, 0.2308, 0.7888], ["O", 0.167, 0.6818, 0.9041], ["O", 0.3777, 0.329, 0.7888], ["O", 0.1626, 0.8446, 0.9631], ["O", 0.3489, 0.6173, 0.7934], ["O", 0.8222, 0.163, 0.9619], ["O", 0.8319, 0.182, 0.6677], ["Zr", 0.5878, 0.1211, 0.9342], ["O", 0.4868, 0.3634, 0.9071], ["Zr", 0.1656, 0.7017, 0.6991], ["Zr", 0.1436, 0.1477, 0.6976], ["Zr", 0.6768, 0.6823, 0.695], ["N", 0.6636, 0.8327, 0.6684], ["Zr", 0.3086, 0.8892, 0.8776], ["O", 0.5389, 0.598, 0.8552], ["O", 0.5053, 0.9743, 0.9659], ["N", 0.3417, 0.69, 0.6723], ["O", 0.8499, 0.6926, 0.9617], ["O", 0.3637, 0.655, 0.9624], ["O", 0.507, 0.5111, 0.9627], ["O", 0.6168, 0.5979, 0.7953], ["Al", 0.8184, 0.5, 0.6974], ["O", 0.3591, 0.8726, 0.7856], ["O", 0.9955, 0.0059, 0.9615], ["N", 0.6698, 0.4974, 0.7226], ["Zr", 0.4059, 0.7441, 0.7528], ["Al", 0.7821, 0.7144, 0.8155], ["Zr", 0.3556, 0.0355, 0.755], ["Al", 0.3174, 0.3262, 0.8906], ["Zr", 0.3816, 0.1561, 0.8272], ["O", 0.5867, 0.945, 0.7197], ["O", 0.8284, 0.8737, 0.8378], ["Al", 0.916, 0.5232, 0.8239], ["O", 0.4976, 0.1857, 0.7228], ["N", 0.1745, 0.9472, 0.8522], ["Al", 0.2469, 0.6382, 0.824], ["O", 0.822, 0.6084, 0.841], ["O", 0.0114, 0.5104, 0.667], ["Zr", 0.7787, 0.9927, 0.7506], ["O", 0.74, 0.1656, 0.9014], ["O", 0.6137, 0.3412, 0.8517], ["N", 0.2009, 0.558, 0.7309], ["N", 0.4984, 0.4998, 0.6713], ["Zr", 0.9831, 0.6551, 0.9286], ["O", 0.3363, 0.1973, 0.9634], ["O", 0.3375, 0.4987, 0.9002], ["Zr", 0.0018, 0.982, 0.8724], ["Zr", 0.1375, 0.1755, 0.7705], ["Zr", 0.3242, 0.5036, 0.6989], ["Al", 0.5002, 0.3529, 0.947], ["Zr", 0.5186, 0.9298, 0.8173], ["O", 0.1098, 0.3368, 0.7859], ["Zr", 0.1947, 0.5372, 0.9302], ["O", 0.0066, 0.0067, 0.6678], ["O", 0.4864, 0.7747, 0.9103], ["O", 0.6831, 0.8246, 0.9623], ["Zr", 0.9639, 0.1776, 0.9288], ["O", 0.7574, 0.1731, 0.7541], ["O", 0.5215, 0.0141, 0.6673], ["Al", 0.1182, 0.857, 0.814], ["O", 0.9166, 0.3946, 0.8499], ["N", 0.6336, 0.3051, 0.9594], ["N", 0.0272, 0.2102, 0.7288], ["N", 0.1521, 0.338, 0.6709], ["Al", 0.9836, 0.3352, 0.685], ["N", 0.4777, 0.0526, 0.8494], ["O", 0.1658, 0.1654, 0.9063], ["Al", 0.8758, 0.0543, 0.8215], ["N", 0.9312, 0.0222, 0.7825], ["O", 0.5289, 0.1678, 0.7895], ["Zr", 0.5291, 0.4824, 0.7531]]}, "structure_after_r2scan": {"lattice_angstrom": [[9.228, 5.328, 0.0], [-9.228, 5.328, 0.0], [0.0, 0.0, 43.494]], "sites_fractional": [["Si", 0.0021, 0.5038, 0.6282], ["Si", 0.1667, 0.8356, 0.6296], ["Si", 0.9985, 0.9994, 0.6299], ["Si", 0.1644, 0.3339, 0.6305], ["Si", 0.334, 0.6708, 0.6312], ["Si", 0.3336, 0.1705, 0.6306], ["Si", 0.499, 0.5001, 0.6313], ["Si", 0.667, 0.8326, 0.6296], ["Si", 0.5024, 0.0043, 0.6289], ["Si", 0.6649, 0.3326, 0.632], ["Si", 0.8327, 0.6627, 0.6302], ["Si", 0.83, 0.1657, 0.6291], ["C", 0.1683, 0.6696, 0.6153], ["C", 0.3339, 0.0033, 0.6163], ["C", 0.1661, 0.1675, 0.616], ["C", 0.3325, 0.502, 0.6166], ["C", 0.4998, 0.8352, 0.6153], ["C", 0.5002, 0.3344, 0.6161], ["C", 0.6674, 0.6654, 0.6158], ["C", 0.8332, 0.0009, 0.6156], ["C", 0.6667, 0.1691, 0.6152], ["C", 0.8327, 0.4983, 0.6158], ["C", 0.9981, 0.8322, 0.6161], ["C", 0.9986, 0.3339, 0.6155], ["Si", 0.1674, 0.6672, 0.572], ["Si", 0.3335, 0.0008, 0.5724], ["Si", 0.1669, 0.1671, 0.5724], ["Si", 0.3333, 0.5005, 0.5728], ["Si", 0.4996, 0.8332, 0.5722], ["Si", 0.5002, 0.3336, 0.5727], ["Si", 0.6667, 0.666, 0.5724], ["Si", 0.8332, 0.0001, 0.5722], ["Si", 0.6667, 0.1674, 0.5721], ["Si", 0.8325, 0.4993, 0.5723], ["Si", 0.9992, 0.8327, 0.5724], ["Si", 0.9998, 0.3332, 0.5721], ["C", 0.1667, 0.5, 0.5578], ["C", 0.3333, 0.8333, 0.5578], ["C", 0.1667, 1.0, 0.5578], ["C", 0.3333, 0.3333, 0.5578], ["C", 0.5, 0.6667, 0.5578], ["C", 0.5, 0.1667, 0.5578], ["C", 0.6667, 0.5, 0.5578], ["C", 0.8333, 0.8333, 0.5578], ["C", 0.6667, 1.0, 0.5578], ["C", 0.8333, 0.3333, 0.5578], ["C", 0.0, 0.6667, 0.5578], ["C", 0.0, 0.1667, 0.5578], ["Si", 0.1667, 0.5, 0.5143], ["Si", 0.3333, 0.8333, 0.5143], ["Si", 0.1667, 1.0, 0.5143], ["Si", 0.3333, 0.3333, 0.5143], ["Si", 0.5, 0.6667, 0.5143], ["Si", 0.5, 0.1667, 0.5143], ["Si", 0.6667, 0.5, 0.5143], ["Si", 0.8333, 0.8333, 0.5143], ["Si", 0.6667, 1.0, 0.5143], ["Si", 0.8333, 0.3333, 0.5143], ["Si", 0.0, 0.6667, 0.5143], ["Si", 0.0, 0.1667, 0.5143], ["C", 0.1667, 0.6667, 0.4998], ["C", 0.3333, 0.0, 0.4998], ["C", 0.1667, 0.1667, 0.4998], ["C", 0.3333, 0.5, 0.4998], ["C", 0.5, 0.8333, 0.4998], ["C", 0.5, 0.3333, 0.4998], ["C", 0.6667, 0.6667, 0.4998], ["C", 0.8333, 0.0, 0.4998], ["C", 0.6667, 0.1667, 0.4998], ["C", 0.8333, 0.5, 0.4998], ["C", 0.0, 0.8333, 0.4998], ["C", 0.0, 0.3333, 0.4998], ["Si", 0.1667, 0.6667, 0.4564], ["Si", 0.3333, 0.0, 0.4564], ["Si", 0.1667, 0.1667, 0.4564], ["Si", 0.3333, 0.5, 0.4564], ["Si", 0.5, 0.8333, 0.4564], ["Si", 0.5, 0.3333, 0.4564], ["Si", 0.6667, 0.6667, 0.4564], ["Si", 0.8333, 0.0, 0.4564], ["Si", 0.6667, 0.1667, 0.4564], ["Si", 0.8333, 0.5, 0.4564], ["Si", 0.0, 0.8333, 0.4564], ["Si", 0.0, 0.3333, 0.4564], ["C", 1.0, 0.5, 0.4421], ["C", 0.1667, 0.8333, 0.4421], ["C", 0.0, 0.0, 0.4421], ["C", 0.1667, 0.3333, 0.4421], ["C", 0.3333, 0.6667, 0.4421], ["C", 0.3333, 0.1667, 0.4421], ["C", 0.5, 0.5, 0.4421], ["C", 0.6667, 0.8333, 0.4421], ["C", 0.5, 1.0, 0.4421], ["C", 0.6667, 0.3333, 0.4421], ["C", 0.8333, 0.6667, 0.4421], ["C", 0.8333, 0.1667, 0.4421], ["Si", 1.0, 0.5, 0.3985], ["Si", 0.1667, 0.8333, 0.3985], ["Si", 0.0, 0.0, 0.3985], ["Si", 0.1667, 0.3333, 0.3985], ["Si", 0.3333, 0.6667, 0.3985], ["Si", 0.3333, 0.1667, 0.3985], ["Si", 0.5, 0.5, 0.3985], ["Si", 0.6667, 0.8333, 0.3985], ["Si", 0.5, 1.0, 0.3985], ["Si", 0.6667, 0.3333, 0.3985], ["Si", 0.8333, 0.6667, 0.3985], ["Si", 0.8333, 0.1667, 0.3985], ["C", 0.1667, 0.6667, 0.384], ["C", 0.3333, 0.0, 0.384], ["C", 0.1667, 0.1667, 0.384], ["C", 0.3333, 0.5, 0.384], ["C", 0.5, 0.8333, 0.384], ["C", 0.5, 0.3333, 0.384], ["C", 0.6667, 0.6667, 0.384], ["C", 0.8333, 0.0, 0.384], ["C", 0.6667, 0.1667, 0.384], ["C", 0.8333, 0.5, 0.384], ["C", 0.0, 0.8333, 0.384], ["C", 0.0, 0.3333, 0.384], ["H", 0.1667, 0.6667, 0.3594], ["H", 0.3333, 0.0, 0.3594], ["H", 0.1667, 0.1667, 0.3594], ["H", 0.3333, 0.5, 0.3594], ["H", 0.5, 0.8333, 0.3594], ["H", 0.5, 0.3333, 0.3594], ["H", 0.6667, 0.6667, 0.3594], ["H", 0.8333, 0.0, 0.3594], ["H", 0.6667, 0.1667, 0.3594], ["H", 0.8333, 0.5, 0.3594], ["H", 0.0, 0.8333, 0.3594], ["H", 0.0, 0.3333, 0.3594], ["Si", 0.0044, 0.5014, 0.9973], ["Si", 0.1666, 0.8323, 0.0006], ["Si", 0.9984, 0.9986, 0.0001], ["Si", 0.1616, 0.3303, 0.9984], ["Si", 0.337, 0.6635, 0.0006], ["Si", 0.3325, 0.169, 0.0014], ["Si", 0.4995, 0.5014, 0.0017], ["Si", 0.6696, 0.832, 0.0004], ["Si", 0.5, 0.9934, 0.002], ["Si", 0.6627, 0.3268, 0.998], ["Si", 0.8348, 0.6669, 0.9998], ["Si", 0.8304, 0.1654, 0.9999], ["C", 0.1701, 0.6671, 0.0139], ["C", 0.3339, 0.0008, 0.0142], ["C", 0.1642, 0.1657, 0.0141], ["C", 0.3298, 0.4945, 0.0146], ["C", 0.502, 0.8285, 0.0154], ["C", 0.5004, 0.3345, 0.0146], ["C", 0.6679, 0.6657, 0.0148], ["C", 0.8332, 0.9997, 0.0142], ["C", 0.6655, 0.1645, 0.0147], ["C", 0.8332, 0.4976, 0.0121], ["C", 0.9998, 0.833, 0.0148], ["C", 0.9982, 0.3325, 0.0135], ["Si", 0.1672, 0.6665, 0.0575], ["Si", 0.3332, 0.0002, 0.0579], ["Si", 0.1658, 0.1667, 0.0578], ["Si", 0.3319, 0.4983, 0.058], ["Si", 0.5005, 0.8321, 0.0583], ["Si", 0.5004, 0.3337, 0.058], ["Si", 0.667, 0.6664, 0.0581], ["Si", 0.8331, 0.9999, 0.0578], ["Si", 0.667, 0.1669, 0.0579], ["Si", 0.8333, 0.4992, 0.0567], ["Si", 0.9998, 0.8332, 0.0579], ["Si", 0.9997, 0.3335, 0.0572], ["C", 0.1667, 0.5, 0.0722], ["C", 0.3333, 0.8333, 0.0722], ["C", 0.1667, 1.0, 0.0722], ["C", 0.3333, 0.3333, 0.0722], ["C", 0.5, 0.6667, 0.0722], ["C", 0.5, 0.1667, 0.0722], ["C", 0.6667, 0.5, 0.0722], ["C", 0.8333, 0.8333, 0.0722], ["C", 0.6667, 1.0, 0.0722], ["C", 0.8333, 0.3333, 0.0722], ["C", 0.0, 0.6667, 0.0722], ["C", 0.0, 0.1667, 0.0722], ["Si", 0.1667, 0.5, 0.1158], ["Si", 0.3333, 0.8333, 0.1158], ["Si", 0.1667, 1.0, 0.1158], ["Si", 0.3333, 0.3333, 0.1158], ["Si", 0.5, 0.6667, 0.1158], ["Si", 0.5, 0.1667, 0.1158], ["Si", 0.6667, 0.5, 0.1158], ["Si", 0.8333, 0.8333, 0.1158], ["Si", 0.6667, 1.0, 0.1158], ["Si", 0.8333, 0.3333, 0.1158], ["Si", 0.0, 0.6667, 0.1158], ["Si", 0.0, 0.1667, 0.1158], ["C", 0.1667, 0.6667, 0.1303], ["C", 0.3333, 0.0, 0.1303], ["C", 0.1667, 0.1667, 0.1303], ["C", 0.3333, 0.5, 0.1303], ["C", 0.5, 0.8333, 0.1303], ["C", 0.5, 0.3333, 0.1303], ["C", 0.6667, 0.6667, 0.1303], ["C", 0.8333, 0.0, 0.1303], ["C", 0.6667, 0.1667, 0.1303], ["C", 0.8333, 0.5, 0.1303], ["C", 0.0, 0.8333, 0.1303], ["C", 0.0, 0.3333, 0.1303], ["Si", 0.1667, 0.6667, 0.1737], ["Si", 0.3333, 0.0, 0.1737], ["Si", 0.1667, 0.1667, 0.1737], ["Si", 0.3333, 0.5, 0.1737], ["Si", 0.5, 0.8333, 0.1737], ["Si", 0.5, 0.3333, 0.1737], ["Si", 0.6667, 0.6667, 0.1737], ["Si", 0.8333, 0.0, 0.1737], ["Si", 0.6667, 0.1667, 0.1737], ["Si", 0.8333, 0.5, 0.1737], ["Si", 0.0, 0.8333, 0.1737], ["Si", 0.0, 0.3333, 0.1737], ["C", 1.0, 0.5, 0.188], ["C", 0.1667, 0.8333, 0.188], ["C", 0.0, 0.0, 0.188], ["C", 0.1667, 0.3333, 0.188], ["C", 0.3333, 0.6667, 0.188], ["C", 0.3333, 0.1667, 0.188], ["C", 0.5, 0.5, 0.188], ["C", 0.6667, 0.8333, 0.188], ["C", 0.5, 1.0, 0.188], ["C", 0.6667, 0.3333, 0.188], ["C", 0.8333, 0.6667, 0.188], ["C", 0.8333, 0.1667, 0.188], ["Si", 1.0, 0.5, 0.2316], ["Si", 0.1667, 0.8333, 0.2316], ["Si", 0.0, 0.0, 0.2316], ["Si", 0.1667, 0.3333, 0.2316], ["Si", 0.3333, 0.6667, 0.2316], ["Si", 0.3333, 0.1667, 0.2316], ["Si", 0.5, 0.5, 0.2316], ["Si", 0.6667, 0.8333, 0.2316], ["Si", 0.5, 1.0, 0.2316], ["Si", 0.6667, 0.3333, 0.2316], ["Si", 0.8333, 0.6667, 0.2316], ["Si", 0.8333, 0.1667, 0.2316], ["C", 0.1667, 0.6667, 0.2461], ["C", 0.3333, 0.0, 0.2461], ["C", 0.1667, 0.1667, 0.2461], ["C", 0.3333, 0.5, 0.2461], ["C", 0.5, 0.8333, 0.2461], ["C", 0.5, 0.3333, 0.2461], ["C", 0.6667, 0.6667, 0.2461], ["C", 0.8333, 0.0, 0.2461], ["C", 0.6667, 0.1667, 0.2461], ["C", 0.8333, 0.5, 0.2461], ["C", 0.0, 0.8333, 0.2461], ["C", 0.0, 0.3333, 0.2461], ["H", 0.1667, 0.6667, 0.2707], ["H", 0.3333, 0.0, 0.2707], ["H", 0.1667, 0.1667, 0.2707], ["H", 0.3333, 0.5, 0.2707], ["H", 0.5, 0.8333, 0.2707], ["H", 0.5, 0.3333, 0.2707], ["H", 0.6667, 0.6667, 0.2707], ["H", 0.8333, 0.0, 0.2707], ["H", 0.6667, 0.1667, 0.2707], ["H", 0.8333, 0.5, 0.2707], ["H", 0.0, 0.8333, 0.2707], ["H", 0.0, 0.3333, 0.2707], ["N", 0.0318, 0.5206, 0.9584], ["Zr", 0.6672, 0.1703, 0.7033], ["Zr", 0.98, 0.8288, 0.7479], ["O", 0.1467, 0.3264, 0.96], ["Zr", 0.3839, 0.4585, 0.8194], ["O", 0.3514, 0.3295, 0.7202], ["Al", 0.8331, 0.8223, 0.9352], ["N", 0.7217, 0.0928, 0.819], ["O", 0.9317, 0.7474, 0.7929], ["O", 0.6721, 0.6677, 0.9143], ["N", 0.0052, 0.8417, 0.9117], ["O", 0.5981, 0.8472, 0.7785], ["O", 0.8571, 0.9725, 0.9101], ["Al", 0.5163, 0.8531, 0.6829], ["Zr", 0.1898, 0.0006, 0.9336], ["O", 0.3248, 0.2819, 0.8497], ["N", 0.659, 0.3297, 0.6718], ["N", 0.3731, 0.023, 0.9123], ["Al", 0.4279, 0.6428, 0.8779], ["N", 0.3765, 0.7457, 0.8507], ["O", 0.198, 0.455, 0.8428], ["Zr", 0.0025, 0.3687, 0.7509], ["N", 0.1572, 0.0172, 0.7332], ["Al", 0.5346, 0.6783, 0.9396], ["N", 0.2126, 0.0085, 0.7912], ["N", 0.8698, 0.3624, 0.7134], ["O", 0.9744, 0.6691, 0.7208], ["O", 0.8242, 0.6412, 0.6687], ["O", 0.8133, 0.5007, 0.9033], ["Zr", 0.6634, 0.5099, 0.8806], ["O", 0.8188, 0.8363, 0.7275], ["O", 0.0892, 0.6541, 0.8196], ["Al", 0.0336, 0.325, 0.8609], ["O", 0.8458, 0.3981, 0.79], ["N", 0.9903, 0.1403, 0.8523], ["O", 0.3053, 0.8405, 0.7286], ["O", 0.1656, 0.8308, 0.6669], ["Zr", 0.6862, 0.1952, 0.8587], ["O", 0.0374, 0.3424, 0.9025], ["Al", 0.4954, 0.3259, 0.6921], ["O", 0.3337, 0.1845, 0.6689], ["N", 0.5, 0.6322, 0.7294], ["Al", 0.7067, 0.2137, 0.788], ["O", 0.1564, 0.6678, 0.904], ["O", 0.3621, 0.3125, 0.7875], ["O", 0.1602, 0.8381, 0.9631], ["O", 0.3357, 0.6034, 0.7945], ["O", 0.8224, 0.1595, 0.9619], ["O", 0.8299, 0.1776, 0.6674], ["Zr", 0.5793, 0.1165, 0.9338], ["O", 0.4783, 0.3502, 0.9071], ["Zr", 0.1594, 0.6958, 0.6986], ["Zr", 0.1425, 0.1403, 0.697], ["Zr", 0.675, 0.6774, 0.6946], ["N", 0.6591, 0.8252, 0.6683], ["Zr", 0.2972, 0.8741, 0.8772], ["O", 0.525, 0.5782, 0.8551], ["O", 0.5028, 0.9703, 0.9654], ["N", 0.339, 0.6849, 0.672], ["O", 0.8452, 0.6852, 0.9619], ["O", 0.3581, 0.6484, 0.9633], ["O", 0.5015, 0.5047, 0.9626], ["O", 0.6023, 0.5768, 0.7956], ["Al", 0.8147, 0.4933, 0.6972], ["O", 0.3611, 0.8644, 0.785], ["O", 0.9938, 0.9999, 0.9617], ["N", 0.6656, 0.4912, 0.7219], ["Zr", 0.3877, 0.7211, 0.7535], ["Al", 0.7682, 0.6953, 0.8154], ["Zr", 0.3524, 0.0253, 0.7541], ["Al", 0.309, 0.3067, 0.8898], ["Zr", 0.3679, 0.1346, 0.8259], ["O", 0.589, 0.9433, 0.7186], ["O", 0.8161, 0.8566, 0.8373], ["Al", 0.9022, 0.5043, 0.8241], ["O", 0.494, 0.1773, 0.7217], ["N", 0.1626, 0.9322, 0.852], ["Al", 0.231, 0.6169, 0.8253], ["O", 0.8077, 0.5891, 0.8409], ["O", 0.0097, 0.5067, 0.6669], ["Zr", 0.7638, 0.9731, 0.751], ["O", 0.7189, 0.1438, 0.9001], ["O", 0.6018, 0.3223, 0.8525], ["N", 0.1948, 0.547, 0.7301], ["N", 0.496, 0.494, 0.6709], ["Zr", 0.9758, 0.6422, 0.9292], ["O", 0.3315, 0.1881, 0.963], ["O", 0.3174, 0.4724, 0.8989], ["Zr", 0.9889, 0.9663, 0.8722], ["Zr", 0.1284, 0.1655, 0.7699], ["Zr", 0.3216, 0.4973, 0.6973], ["Al", 0.4929, 0.3453, 0.9471], ["Zr", 0.5091, 0.9011, 0.8175], ["O", 0.099, 0.3234, 0.7864], ["Zr", 0.1955, 0.5308, 0.9303], ["O", 0.0031, 0.0015, 0.6674], ["O", 0.4608, 0.7409, 0.9113], ["O", 0.679, 0.8181, 0.9622], ["Zr", 0.9644, 0.1678, 0.9298], ["O", 0.7534, 0.1609, 0.7537], ["O", 0.519, 0.008, 0.6669], ["Al", 0.1036, 0.8381, 0.8141], ["O", 0.9026, 0.3754, 0.85], ["N", 0.6292, 0.301, 0.9591], ["N", 0.0296, 0.2071, 0.7284], ["N", 0.1484, 0.3321, 0.6705], ["Al", 0.9812, 0.331, 0.6846], ["N", 0.4634, 0.0297, 0.8471], ["O", 0.157, 0.151, 0.9058], ["Al", 0.8663, 0.0383, 0.8208], ["N", 0.9236, 0.0073, 0.7819], ["O", 0.5195, 0.1628, 0.788], ["Zr", 0.5223, 0.471, 0.7521]]}, "definitions": "The barrier for holes is the channel's valence edge less the insulator's, and that for electrons is the insulator's conduction edge less the channel's. By our own rule, the glass's valence edge passes over one filled level for every 20 anions, which in oxides usually puts it 0.2 to 0.7 eV under the highest, and with nitrogen can put it further. Its conduction edge passes over up to as many empty levels that are spread over fewer than ten atoms.", "run_times": ["r²SCAN and HSE06 on the channel's crystal (8 atoms): 8 s on 16 vCPUs (Intel Xeon).", "melt, quench and vibrations of the glass with PET-MAD, 6 runs (110 atoms): 2,442 to 2,514 s each on 4 vCPUs (AMD EPYC).", "r²SCAN relaxation of the glass in the DFT code, 6 runs (110 atoms): 165 to 437 s each on 16 vCPUs (AMD EPYC).", "levels of the glass in the DFT code, once with HSE06 and twice with dielectric-dependent PBE0, 6 runs (110 atoms): 210 to 384 s each on 16 vCPUs (AMD EPYC, Intel Xeon).", "melt and quench of the insulator on the channel with PET-MAD, 10 runs (281 atoms): 1,113 to 1,869 s each on 16 vCPUs (AMD EPYC).", "r²SCAN relaxation of the stack in the DFT code, 10 runs (377 atoms): 162 to 458 s each on 16 vCPUs (Intel Xeon)."]}